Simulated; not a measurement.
{"formula": "Ti2Se", "space_group": "Pnnm", "property": "a calculation that gave no result", "of": {"calculation": "the phonons' Boltzmann equation", "settings": {"functional": "r2SCAN", "temperature": 300, "grain": 100}}, "method": {"name": "the phonons' Boltzmann equation, for the crystal as relaxed in r²SCAN", "program": "dft"}, "caution": "The crystal's structure or ground state is in some doubt; see the notes after the results.", "structure": {"cell": {"a": 11.722, "b": 14.488, "c": 3.439}, "sites": [["Ti", "4g", 0.0291, 0.1086, 0], ["Ti", "4g", 0.0867, 0.5765, 0], ["Ti", "4g", 0.3129, 0.7055, 0], ["Ti", "4g", 0.3554, 0.4795, 0], ["Ti", "4g", 0.3861, 0.9257, 0], ["Ti", "4g", 0.4069, 0.2382, 0], ["Se", "4g", 0.0662, 0.294, 0], ["Se", "4g", 0.1878, 0.8501, 0], ["Se", "4g", 0.2544, 0.0863, 0]], "relaxed_in": "r²SCAN", "starting_structure": "a measured one from the Crystallography Open Database"}, "ground_state": {"method": "r²SCAN", "program": "dft", "energy_above_hull_meV_per_atom": 0, "magnetic_order": "antiferromagnetic", "kind_of_order_is_decided_in_this_method": false}, "notes_on_the_results": {"notes": ["The conductivity isn't settled, since in 1 of the first 2 pairs of displaced supercells the electrons settled with other magnetic moments than the crystal's at rest. The supercells have other k-points and another smearing than the ground state, which can change a metal's moments too.", "The remaining notes are on the crystal's structure and ground state.", "The magnetic order is undecided, since the lowest states are too close to rank with confidence. Only some starts reach its moments, and DFT often gives such a metal moments that the real one lacks, so this one's may not be real."]}, "run_times": {"this_calculation": ["Drawing of randomly displaced supercells: 5 s on 4 vCPUs (Intel Xeon).", "r²SCAN single point, out of memory, 2 runs (360 atoms, 2×2×2 k-mesh, spin-polarised): 12 s each on 16 vCPUs (AMD EPYC).", "r²SCAN single point, 2 runs (216 atoms, 2×2×2 k-mesh, spin-polarised): 13 to 33 min each on 32 vCPUs.", "Together these used 25 vCPU-hours."]}}